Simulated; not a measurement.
{"formula": "Au8Sn3", "space_group": "C2/m", "property": "Mössbauer parameters", "of": {"nucleus": "119Sn"}, "method": {"name": "r²SCAN", "program": "dft", "known_error": "In our tests its isomer shifts missed 27 measured ones by 0.12 mm/s on average, and its splittings were typically a quarter off, and too large for tin(II)."}, "notes": ["The parameters are for atoms at rest. Velocities are for the γ ray of 23.87 keV. The splitting has the sign of eQVzz, for the excited level's tabulated quadrupole moment Q of −132 mb (Stone, IAEA, INDC(NDS)-0833, 2021). A site's number counts its element's sites in the structure's order.", "The isomer shift is against CaSnO₃ or SnO₂, from the density at the nucleus by a straight line that is fitted to the measured shifts of 27 sites. How well it ranks similar crystals hasn't been tested.", "Spin–orbit coupling is left out, which can move the gradients at and beside Au and Sn. In our tests it moved some heavy elements' by next to nothing, and Bi's in Bi₂Se₃ by over half."], "structure": {"cell": {"a": 8.466, "b": 5.088, "c": 10.463, "beta": 98.84}, "sites": [["Au", "4i", 0.0873, 0, 0.7286], ["Au", "4i", 0.1789, 0, 0.4623], ["Au", "4i", 0.2624, 0, 0.2031], ["Au", "4i", 0.3396, 0, 0.9395], ["Sn", "2a", 0, 0, 0], ["Sn", "4i", 0.4154, 0, 0.6778]], "relaxed_in": "r²SCAN", "starting_structure": "a calculated one from the Alexandria database"}, "values": {"sites": {"Sn1": {"isomer_shift_mm_per_s": 2.3, "quadrupole_splitting_mm_per_s": -0.97, "Vzz_1e21_V_per_m2": 10.8, "asymmetry": 0.76, "Vzz_axis": "at 77° to its shortest bond (to Au)"}, "Sn2": {"isomer_shift_mm_per_s": 2.33, "quadrupole_splitting_mm_per_s": 1.16, "Vzz_1e21_V_per_m2": -13.6, "asymmetry": 0.45, "Vzz_axis": "at 13° to its shortest bond (to Au)"}}, "mean_isomer_shift_mm_per_s": 2.32}, "ground_state": {"method": "r²SCAN", "program": "dft", "energy_above_hull_meV_per_atom": 53, "magnetic_order": "none"}, "notes_on_the_results": {"notes": ["By Löwdin's projections, Sn1's valence shell holds 1.70 s and 2.83 p electrons, of which the p orbital along the axis of Vzz holds 0.87 electrons, and the two across it 0.98 each on average; Sn2's valence shell holds 1.70 s and 2.80 p electrons, of which the p orbital along the axis of Vzz holds 1.02 electrons, and the two across it 0.89 each on average. These counts move charge from anions to cations, so they compare only between sites with like neighbours, and to about 0.03 electron. In our tests an imbalance of under 0.2 electron followed the gradient poorly. In a few test crystals an s electron was worth about +3.6 mm/s of shift, and a p electron −0.4.", "The remaining notes are on the crystal's structure and ground state.", "The crystal's relaxation began in space group P-1 with 11 atoms in the primitive cell, and ended within 0.03 Å of the higher symmetry of space group C2/m."]}, "run_times": {"this_property": ["r²SCAN single point with electric field gradients, 2 runs (11 atoms): 32 s (400 k-points) and 41 s (858 k-points) on 16 vCPUs (Intel Xeon).", "r²SCAN single point (11 atoms, 400 k-points): 44 s on 16 vCPUs (Intel Xeon).", "Together these used 31 vCPU-minutes."]}}